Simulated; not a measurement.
{"formula": "Y5Rh2Sn", "space_group": "I4/mcm", "property": "optical response and colour of a metal", "method": {"name": "r²SCAN", "program": "dft", "known_error": "In our tests on 21 metals, its reflectance near 633 nm missed the measured one by 4 percentage points in the median, but by 19 to 28 in copper, TiN and AuAl₂, and in an earlier test by 38 in VN."}, "notes": ["The spectrum is that of independent particles, without local fields or spin–orbit coupling. The free electrons' damping isn't calculated, but taken as 0.1 eV. The transitions between bands are smeared by 0.1 eV, and their lifetimes, which would smooth peaks and dips, are left out.", "A reflectance is a flat surface's at normal incidence, and the colour is that of its mirror reflection in daylight. They and ε are means over polarisations. The film is free-standing and has that mean ε, and the sunlight is AM1.5G. The sphere is far smaller than the wavelength, and a value for a range is a mean over photon energy.", "The lowest plasmon is taken as the first energy at which ε₁ rises through zero with an ε₂ under 2, or under 5 if that zero is sharp. The strongest peak of energy loss can lie far higher. Over 8 eV ε₁ often grazes zero, so the plasmon can be many eV wide, and another zero could have counted. Its energy hasn't been tested against measurement."], "values": {"unscreened_plasma_energy_of_free_electrons_eV": 2.27, "polarisation_of_plasmon_and_onset": "none, as they are those of the mean ε", "lowest_plasmon_eV": 12.79, "interband_onset_eV": null, "reflectance_percent": {"450 nm": 49, "550 nm": 49, "633 nm": 53, "650 nm": 54}, "permittivity_at_633_nm": {"ε1": -1.3, "ε2": 18}, "interband_ε2": {"0.5 eV": 62, "0.75 eV": 43, "1 eV": 29, "1.25 eV": 23, "1.5 eV": 20, "2 eV": 17, "3 eV": 12, "5 eV": 7.1}, "plasmonic_quality_−ε1/ε2_at_633_nm": 0.07, "colour_CIELAB": {"L*": 76, "a*": 1, "b*": 1, "C*": 2}, "sunlight_absorbed_by_an_opaque_piece_percent": 45, "daylight_through_a_10_nm_film_percent": 28, "width_of_hyperbolic_range_eV": 0.0, "absorption_of_a_small_sphere_in_water_um2_per_um3": {"400 to 700 nm": 17, "700 to 1350 nm": 6.1}, "mean_interband_ε2_from_800_to_2500_nm": 33}, "structure": {"cell": {"a": 7.771, "c": 13.45}, "sites": [["Y", "4c", 0, 0, 0], ["Y", "16l", 0.1583, 0.6583, 0.136], ["Rh", "8h", 0.3614, 0.8614, 0], ["Sn", "4a", 0, 0, 0.25]], "relaxed_in": "r²SCAN", "starting_structure": "a calculated one from the Alexandria database"}, "ground_state": {"method": "r²SCAN", "program": "dft", "energy_above_hull_meV_per_atom": 33, "magnetic_order": "none"}, "notes_on_the_results": {"notes": ["The free electrons' plasma energy is 2.27 eV (2.2 across c and 2.4 along c). The mean ε₁ first rises through zero at 1.36 eV, but with an ε₂ of 21 that is too damped to count as a plasmon. The lowest zero that is sharp, or has little loss, is the plasmon at 12.79 eV.", "The mean ε₂ of the transitions between bands is already over 1 at 0.3 eV, the lowest energy that is looked at, so no onset is given. A clear window, in which it stays under 1 just above the plasmon, is looked for only where the plasmon lies under 5 eV.", "The absorption of a small sphere of it in water has no strong, clear peak between 0.5 and 5 eV, but rises to 67 μm² per μm³ by 5 eV. The sphere's plasmon needs ε₁ near −3.5 and a small ε₂.", "From 2.33 eV to 2.66 eV, ε₁ is negative for one polarisation and positive for another, and that is the widest of several such stretches. But to count as hyperbolic it has to be larger in size than ε₂ in both, and no such range is 0.05 eV wide. Within that stretch it comes nearest at 2.55 eV, where ε is −3.1 + 15i across c and 3.2 + 16i along c."]}, "run_times": {"this_property": ["r²SCAN single point with independent-particle optics (16 atoms, 144 k-points, 36-point k-mesh for the optics, 287 bands, k·p interpolation between the k-points): 2.4 min on 4 vCPUs (AMD EPYC)."]}}